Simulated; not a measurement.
{"formula": "Sc3Ni2Ga", "space_group": "P4/mmm", "property": "electron–phonon coupling and superconductivity", "method": {"name": "Harmonic phonons and their coupling to the electrons by linear response in r²SCAN, without spin–orbit coupling, and then the isotropic Eliashberg equations, with an assumed μ* of 0.13, the conventional value (arXiv:cond-mat/9604124), which we take at the phonons' root mean square energy", "program": "dft", "known_error": "In our tests on 39 superconductors it gave 0.3 to 5.5 times the measured transition temperature, and typically 1.3 times, on 20 its λ was typically 1.5 times the value inferred from experiment, and a few metals that hardly superconduct, or don't, got transitions of up to 12 K."}, "notes": ["The mesh of phonons stands for a supercell 13 Å wide. The electrons' smearing of 0.4 eV, with which the phonons were calculated, can hide a weak charge-density wave. For the sums over the Fermi surface, the phonons and their coupling were interpolated onto a much denser mesh.", "In our test, V and two compounds of Ni got three to five times their measured transitions, and other crystals that are rich in V, Cr or Ni may too.", "Our own script gets the gap at 0 K, which is Δ and not 2Δ, from the isotropic transition by Mitrović's fit, the coherence length from that gap, and the penetration depth from λ and the plasma energy, as means over directions for a crystal without defects."], "caution": "Some of these results are doubtful; see the notes after them.", "values": {"electron_phonon_coupling_lambda": 0.42, "lambda_by_the_element_that_moves": {"Sc": 0.12, "Ni": 0.24, "Ga": 0.07}, "three_lowest_branches_share_of_lambda_percent": 46, "most_strongly_coupled_share_of_the_zone_that_gives_half_of_lambda_percent": 43, "superconducting_temperature_K": 0.33, "superconducting_temperature_at_other_mu_star_K": {"0.10": 0.7, "0.16": 0.13}, "superconducting_temperature_anisotropic_K": 0.39, "superconducting_temperature_by_mcmillans_formula_K": 0.39, "superconducting_temperature_by_allen_and_dynes_formula_K": 0.39, "superconducting_gap_meV": 0.05, "london_penetration_depth_nm": 48, "coherence_length_nm": 1500, "sommerfeld_coefficient_with_phonon_enhancement_mJ_per_K2_per_mol_of_formula_units": 12, "states_of_both_spins_at_fermi_level_per_eV_per_atom": 0.6, "plasma_energy_eV": 5.0, "root_mean_square_fermi_speed_1e6_m_per_s": 0.51, "coupling_weighted_logarithmic_mean_phonon_energy_meV": 12, "coupling_weighted_root_mean_square_phonon_energy_meV": 16, "lambda_times_mean_square_phonon_energy_meV2": 110, "phonon_energy_below_which_half_of_lambda_lies_meV": 10, "highest_phonon_energy_meV": 34}, "structure": {"cell": {"a": 3.193, "c": 9.792}, "sites": [["Sc", "1a", 0, 0, 0], ["Sc", "2g", 0, 0, 0.3154], ["Ni", "2h", 0.5, 0.5, 0.163], ["Ga", "1d", 0.5, 0.5, 0.5]], "relaxed_in": "r²SCAN", "starting_structure": "a calculated one from the Alexandria database"}, "ground_state": {"method": "r²SCAN", "program": "dft", "energy_above_hull_meV_per_atom": 23, "magnetic_order": "none"}, "notes_on_the_results": {"notes": ["The anisotropic transition temperature is from equations that let the gap vary over the Fermi surface, and follow the density of states away from the Fermi level. At a quarter of that temperature, the middle 90% of the states at the Fermi level have gaps of 0.037 to 0.072 meV, a spread of 66% of their mean. With a transition under 1 K, that spread is unsure, and isn't among the values.", "With an eighth of the points on the mesh for the Fermi surface, λ comes out 3% higher, and the transition within 0.1 K. The full mesh's density of states is within 3% of the converged one. The phonons' own mesh wasn't refined. At q = (0, 0, 0.5), q = (0.5, 0, 0.5) and q = (0.5, 0.5, 0.5) in the reciprocal axes of the cell that is given, where a distortion would double the primitive cell, the phonons are merely interpolated, so an instability there could be missed."]}, "run_times": {"this_property": ["r²SCAN single point, 2 runs (6 atoms): 6 s (100 k-points) and 21 s (864 k-points) on 4 vCPUs (Intel Xeon).", "r²SCAN relaxation (6 atoms, 384 k-points, 4 steps): 15 s on 4 vCPUs (Intel Xeon).", "r²SCAN DFPT electron–phonon coupling with its ground state, Boltzmann resistivity and Eliashberg equations (6 atoms, 432 k-points, 16-point q-mesh, 8,192-point fine k- and q-mesh): 40 min on 60 vCPUs (AMD EPYC).", "Together these used 40 vCPU-hours."]}}